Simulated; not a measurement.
{"formula": "Be2SeS", "space_group": "P-4m2", "property": "Seebeck coefficient against doping and temperature", "of": {"carriers": "electrons"}, "method": {"name": "Boltzmann equation at a constant relaxation time, on HSE06's bands with spin–orbit coupling, as our own script fitted them to its levels and r²SCAN's", "program": "The DFT code and BoltzTraP2 26.3.1", "known_error": "In our only tests with gaps over 1 eV in r²SCAN, on three oxides and TiCoSb, whose gaps reach 2.2 eV, it fell short of all 14 measured coefficients, typically by a third."}, "notes": ["BoltzTraP2 interpolated the bands from 212 k-points that symmetry leaves distinct, and misses further points near the edges by about 1 meV.", "Each mass is that of one parabolic band with as many electrons and the same conductivity or Seebeck coefficient.", "The values without an axis are for grains of all orientations side by side.", "While one sign of carrier conducts, the coefficient depends on how the relaxation time changes with energy, and not on its length. The second set of values has scattering in proportion to the density of states, which in doped crystals missed measurements by more, nearly always falling short, and sometimes had the wrong sign.", "Doping only moves the Fermi level in the static crystal's bands, which is crude at 10²¹ per cm³. Phonon drag and polarons are left out, and whether the crystal can be so doped or so heated isn't calculated.", "The remaining notes are on the crystal's structure and ground state.", "The gap in r²SCAN is typically 20 to 30% too narrow, by our tests."], "caution": "Some of these results are doubtful; see the notes after them.", "values": {"net_doping_per_cm3": [1e+18, 1e+19, 1e+20, 1e+21], "seebeck_coefficient_microvolt_per_K": {"300 K": [-356, -171, -58, null], "600 K": [-454, -262, -115, null], "900 K": [-524, -330, -164, null]}, "seebeck_coefficient_with_scattering_by_density_of_states_microvolt_per_K": {"300 K": [-306, -129, -15, null], "600 K": [-393, -202, -50, null], "900 K": [-446, -252, -86, null]}, "seebeck_coefficient_by_axis_microvolt_per_K": {"a": {"300 K": [-355, -171, -62, null], "600 K": [-457, -265, -122, null], "900 K": [-531, -337, -173, null]}, "c": {"300 K": [-356, -171, -54, null], "600 K": [-452, -259, -106, null], "900 K": [-515, -320, -152, null]}}, "conductivity_over_relaxation_time_1e18_per_ohm_m_s": {"300 K": [0.083, 0.82, 7.5, null], "600 K": [0.079, 0.79, 7.4, null], "900 K": [0.076, 0.76, 7.2, null]}, "conductivity_over_relaxation_time_by_axis_1e18_per_ohm_m_s": {"a": {"300 K": [0.067, 0.66, 6.1, null], "600 K": [0.065, 0.64, 6.2, null], "900 K": [0.063, 0.63, 6.2, null]}, "c": {"300 K": [0.11, 1.1, 10, null], "600 K": [0.11, 1.1, 9.8, null], "900 K": [0.1, 1.0, 9.2, null]}}, "fermi_level_above_the_conduction_band_bottom_eV": {"300 K": [-0.04, 0.03, 0.21, null], "600 K": [-0.14, -0.01, 0.19, null], "900 K": [-0.26, -0.08, 0.16, null]}, "conductivity_mass_in_electron_masses": {"300 K": [0.34, 0.34, 0.38, null], "600 K": [0.35, 0.36, 0.38, null], "900 K": [0.37, 0.37, 0.39, null]}, "seebeck_mass_in_electron_masses": {"300 K": [0.34, 0.34, 0.42, null], "600 K": [0.37, 0.38, 0.46, null], "900 K": [0.42, 0.43, 0.5, null]}, "highest_power_factor_over_relaxation_time_1e10_W_per_m_K2_s": {"300 K": 3.3, "600 K": 13, "900 K": 28}, "doping_at_that_power_factor_per_cm3": {"300 K": 2e+20, "600 K": 6e+20, "900 K": 6e+20}, "seebeck_coefficient_at_that_power_factor_microvolt_per_K": {"300 K": -44, "600 K": -57, "900 K": -82}, "with_a_coefficient_of_at_least_100_microvolt_per_K": {"highest_power_factor_over_relaxation_time_1e10_W_per_m_K2_s": {"300 K": 2.5, "600 K": 11, "900 K": 26}, "doping_at_that_power_factor_per_cm3": {"300 K": 2e+19, "600 K": 1e+20, "900 K": 4e+20}, "seebeck_coefficient_at_that_power_factor_microvolt_per_K": {"300 K": -129, "600 K": -101, "900 K": -100}}, "gap_of_these_bands_eV": 3.3}, "structure": {"cell": {"a": 3.547, "c": 5.013}, "sites": [["Be", "2g", 0, 0.5, 0.2634], ["Se", "1a", 0, 0, 0], ["S", "1c", 0.5, 0.5, 0.5]], "relaxed_in": "r²SCAN", "starting_structure": "a calculated one, made by putting other elements into a structure from the Materials Project or the Crystallography Open Database and relaxing it with the learned potential PET-OMat"}, "ground_state": {"method": "r²SCAN", "program": "dft", "energy_above_hull_meV_per_atom": 16, "magnetic_order": "none"}, "notes_on_the_results": {"notes": ["The bands are r²SCAN's, corrected by a fit to HSE06's own levels at 64 k-points. Near the edges the fit misses a point that is left out of it by about 1 meV, on average.", "The bands have a gap of 3.30 eV, against a gap of 2.87 eV in r²SCAN with spin–orbit coupling.", "Within 0.3 eV of their bottom, the conduction bands have minima at M (one valley) and at Γ (one valley, 0.22 eV higher). Valleys with a barrier of under 15 meV between them count as one.", "A null Seebeck coefficient at one doping is where the Fermi level would lie over 0.5 eV beyond the gap, which wasn't calculated.", "The highest power factor is sought among the dopings of 10¹⁷ to 10²¹ per cm³ that give the coefficient the carriers' own sign, and leave the Fermi level within 0.5 eV of the gap. At 600 and 900 K it is still rising at one of those limits. At 300, 600 and 900 K its coefficient is under 100 μV/K in size, so the carriers' own conduction of heat would leave a poor thermoelectric.", "The remaining notes are on the crystal's structure and ground state.", "Another structure of this formula, one from Alexandria in space group I-42d, lies 6 meV per atom below the crystal."]}, "run_times": {"this_property": ["r²SCAN+SOC single point with band energies, 4 runs (4 atoms, 150 k-points): from 8 s (bands at 16 k-points) to 14 s (bands at 78 k-points) on 4 vCPUs (AMD EPYC), summing to 48 s.", "Gaussian-process model of a hybrid's correction to the bands, 3 runs: 1 s each on 4 vCPUs (AMD EPYC), summing to 3 s.", "HSE06+SOC single point with band energies, 2 runs (4 atoms, 72 k-points, light settings): 20 s (bands at 20 k-points) and 21 s (bands at 28 k-points) on 16 vCPUs.", "BoltzTraP2, band interpolation and Boltzmann transport (4 atoms, 10 bands, 212 irreducible k-points): 7 s on 4 vCPUs (AMD EPYC).", "BoltzTraP2, band interpolation and search for valleys (4 atoms, 10 bands, 212 irreducible k-points): 5 s on 4 vCPUs (AMD EPYC).", "Together these used 15 vCPU-minutes."]}}